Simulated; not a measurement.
{"formula": "CuMgF5", "space_group": "C2/c", "property": "altermagnetism and spin splitting", "method": {"name": "r²SCAN", "program": "dft", "known_error": "Its classing of a given order agreed with a second analysis for all 137 antiferromagnets in our tests, so it is as sure as the calculated order and structure."}, "notes": ["The remaining notes are on the crystal's structure and ground state.", "r²SCAN can choose the wrong magnetic order, or give one to a crystal that really has none."], "caution": "The crystal's structure or ground state is in some doubt; see the notes after the results.", "values": {"is_altermagnet": false, "largest_spin_moment_within_a_sphere_μB": 1.22, "best_other_order_less_best_altermagnet_meV_per_magnetic_atom": -4.7}, "structure": {"cell": {"a": 8.3, "b": 6.04, "c": 7.161, "beta": 115.47}, "sites": [["Cu", "4a", 0, 0, 0], ["Mg", "4e", 0, 0.4666, 0.25], ["F", "4e", 0, 0.1008, 0.25], ["F", "8f", 0.0209, 0.3053, 0.9652], ["F", "8f", 0.2448, 0.0388, 0.6322]], "relaxed_in": "r²SCAN", "starting_structure": "a calculated one from the Materials Project"}, "ground_state": {"method": "r²SCAN", "program": "dft", "energy_above_hull_meV_per_atom": 57, "magnetic_order": "antiferromagnetic"}, "notes_on_the_results": {"notes": ["In the calculated order, spins are opposed in all of the Cu–Cu pairs at 3.58 Å and in half at 5.13 Å. The real crystal's pattern can be another.", "It isn't an altermagnet, since a translation takes one spin's atoms to the other's, which makes the two spins' bands the same at every k-point. Of the orders that were searched, the best altermagnet lies 4.7 meV per Cu higher. That compares the best order of each sort on the structure and k-points of the search's rougher runs, and so leaves out what each gains by relaxing.", "The remaining notes are on the crystal's structure and ground state.", "In its magnetic order, a distortion shifts atoms by up to 0.01 Å, which is averaged out in the structure that is given.", "Without a U, the gap in r²SCAN of a compound with moments on an open d shell can be several times too narrow."]}}